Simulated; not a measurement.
{"property": "adsorption energy", "adsorbate": "CoCp2", "adsorbate_name": "bis(cyclopentadienyl)cobalt", "adsorbate_formula": "C10H10Co", "surface": "a free sheet of graphene", "series": ["Adsorption of the compounds MCp2 on a free sheet of graphene, changing the central atom M", "Adsorption of CoCp2 on layered materials, changing the material"], "definition": "The energy of the slab with one adsorbate, less those of the relaxed clean slab and the free adsorbate, so that a negative one means binding. It has no zero-point, thermal or spin–orbit term.", "method": "Plane-wave PAW DFT, with a dipole correction and Gaussian smearing of 0.2 eV, extrapolated to none. r²SCAN+rVV10 relaxed the slabs at a cutoff of 570 eV with a shifted 3×3 mesh. rev-vdW-DF2 and RPBE-D3 are self-consistent single points on those structures, at 510 eV. D3 is the dftd3 library's, with zero damping for RPBE. The free adsorbate is in a box, at Γ with 0.01 eV of smearing, relaxed from a conformer that the learned potential OrbMol chose. The DFT code's cutoffs are the middle of a smooth edge, and its single points have its search for lower electronic states. Its runs with the adsorbate are spin-polarised, with a free moment.", "slab": "The sheet has the bulk crystal's lattice, and one atom is held so that it can't drift. Its cell has 50 C, and one adsorbate on one side, which is 0.77 per nm².", "search": "The learned potential PET-MAD with D3 and another learned potential proposed poses from 240 starts and 48 further moves. DFT took a few steps in 11 trials, and went on to relax 5. The search was for the whole molecule, and didn't look for its reactions, whose products may lie much lower. A further search with PET-MAD, from 80 more starts, let the molecule's ligands slip on its metal, and DFT's trials include its best whole poses. Starts were put in contact, so a barrier may lie between the gas and a structure here.", "known_errors": "Against 9 measured energies of hydrocarbons, N₂ and CO on graphite or graphene, r²SCAN+rVV10 passed our check. It missed them by 0.01 eV on average (3% of their mean), and changes between like cases by 0.02 eV (7%). The other methods' errors in the energies were 6% in rev-vdW-DF2 and 6% in RPBE-D3. None of those adsorbates had Co, so this case counts as unchecked. In 76 adsorptions of molecules on silicon and, less often, its oxide and nitride, mostly weak ones, the mean differences from our values corrected to CCSD(T) were 8% (0.05 eV) for r²SCAN+rVV10, 10% for rev-vdW-DF2, 12% for ωB97M-V, 15% for RPBE-D3 and 17% for HSE06-D3. In 70 random cases, two searches that were at least as thorough as this one differed by over 0.05 eV in five (by up to 1.2 eV, or about 50%), and in a sixth only one of them found a minimum with the molecule whole. So a lower structure is missed in a few per cent or more. In 25 cases, 1.3 to 2 times the area moved the energy by 0.02 eV on average (1%), and 0.19 at most. In 27 cases on nine crystalline faces, a slab half as thick again moved it by 0.01 eV on average (1%) and 0.08 at most, but on rutile TiO₂(110) the thickness moved it by up to 0.3 eV (12%).", "adsorption_energy_eV": {"r²SCAN+rVV10": -0.57, "rev-vdW-DF2": -0.62, "RPBE-D3": -0.63}, "agreement": "The 3 functionals agree on the sign. They span 0.06 eV, or 11% of r²SCAN+rVV10's value.", "log10_of_the_desorption_rate_per_s": {"about": "Only an estimate, which takes the binding energy for the barrier. Its prefactor of 1e16 per second is assumed, and could be off by two or three powers of ten. Each 0.1 eV of error in the energy is about another, and r²SCAN+rVV10 mostly binds too strongly, so the true rate is probably higher, and may lie outside the range. A reaction may come first.", "150 °C": {"r²SCAN+rVV10": 9, "range_over_the_functionals": [8, 9]}, "300 °C": {"r²SCAN+rVV10": 11, "range_over_the_functionals": [10, 11]}}, "in_r²SCAN+rVV10": {"geometry": {"about": "A bond here is a distance within 0.4 Å of the sum of two covalent radii, or 0.3 Å with H.", "binding": "No atom of it is within bonding distance of the surface, and it has no ordinary hydrogen bond.", "pair_that_comes_nearest_to_a_bond_ang": {"adsorbate H to surface C": 2.71}, "height_of_its_lowest_C_over_the_outermost_C_ang": 3.39, "its_most_changed_bonds_free_and_adsorbed_ang": {"Co–C": [[2.123, 2.089], [2.123, 2.089], [2.092, 2.063], [2.091, 2.063]]}, "largest_move_in_the_slab_but_for_H_ang": {"C": 0.05}, "shortest_distance_to_its_periodic_images_ang": 7.41}, "parts_of_the_energy_eV": {"straining_the_slab": 0.0, "straining_the_adsorbate": 0.02, "joining_the_two_in_those_shapes": -0.59}, "rVV10's_term_within_the_whole_eV": -0.35, "bader_charges_e": {"net_on_the_adsorbate's_atoms": 0.25}, "dipole_of_the_free_adsorbate_debye": 0.04, "work_function_clean_and_covered_eV": [4.27, 2.82], "moments_muB": {"free_adsorbate": 1.0, "clean_slab": 0.0, "slab_with_the_adsorbate": 0.72, "of_which_on_the_adsorbate_by_hirshfeld": 0.71}, "other_relaxed_structures": [{"binding": "No atom of it is within bonding distance of the surface, and it has no ordinary hydrogen bond.", "energy_from_the_same_zero_eV": -0.51}], "structure": {"about": "In Å, from the slab's nearest atom, with z along the outward normal.", "cell_ang": [[12.274, 0.0, 0.0], [-6.137, 10.629, 0.0], [0.0, 0.0, 21.0]], "adsorbate": ["Co -1.15 0.69 4.42", "C -2.26 -1.04 4.80", "C -1.09 -0.96 5.61", "C 0.06 -0.99 4.76", "C -0.41 -0.97 3.43", "C -1.85 -1.00 3.45", "H -3.28 -1.04 5.16", "H -1.07 -0.93 6.69", "H 1.09 -0.95 5.08", "H 0.20 -0.92 2.54", "H -2.49 -0.99 2.59", "C -1.17 2.33 5.63", "C -0.02 2.41 4.78", "C -0.48 2.38 3.45", "C -1.91 2.35 3.46", "C -2.34 2.36 4.81", "H -1.16 2.29 6.71", "H 1.01 2.41 5.11", "H 0.14 2.37 2.56", "H -2.55 2.31 2.59", "H -3.36 2.31 5.15"], "nearest_atoms_of_the_slab": ["C 0.00 0.00 0.00", "C 1.23 -0.71 0.02", "C -2.46 1.42 0.01", "C 0.00 1.42 0.00", "C -2.46 0.00 0.01", "C 1.23 2.13 0.02", "C -3.68 2.13 0.03", "C -3.68 -0.71 0.03", "C -1.23 -0.71 0.00", "C -1.23 2.13 0.01", "C 1.23 -2.13 0.03", "C 1.23 3.54 0.04", "C -3.68 -2.13 0.04", "C -3.68 3.54 0.04", "C -1.23 -2.13 0.02", "C -1.23 3.54 0.03", "C -2.46 -2.83 0.04", "C 0.00 4.25 0.04", "C 0.00 -2.83 0.03", "C -2.46 4.25 0.04", "C 2.46 0.00 0.03", "C 2.46 1.42 0.03", "C -4.91 1.42 0.04", "C -4.91 0.00 0.04", "C 2.46 -2.83 0.04", "C 2.45 4.25 0.05"]}}, "orbital_levels_from_the_vacuum_eV": {"about": "An empty level within 1.2 eV of the vacuum is left out.", "r²SCAN+rVV10": {"free_adsorbate": {"highest_filled": -3.04, "lowest_empty": -2.17}}}, "runs_below": "They are those on the slab with its adsorbate, and any that ran out of memory. The references' had like inputs, and are left out with their warnings. The first steps were stopped after six on purpose, which the DFT code can call a failure.", "run_times": ["relaxations with a learned potential, and not DFT (71 atoms): 19 s on one shared H100.", "search for poses with the learned potential PET-MAD-S 1.6.0 and D3, 2 runs (71 atoms): 1,207 to 1,597 s each on 16 vCPUs (AMD EPYC).", "r²SCAN+rVV10 first steps from several poses in the DFT code, 3 runs (71 atoms): 1,179 to 2,681 s each on 8 vCPUs (AMD EPYC, Intel Xeon).", "r²SCAN+rVV10 relaxation, 5 runs (71 atoms): 116 to 3,201 s each on 8 vCPUs (AMD EPYC, Intel Xeon).", "r²SCAN+rVV10 single point, 3 runs (71 atoms): 162 to 791 s each on 8 vCPUs (AMD EPYC, Intel Xeon).", "rev-vdW-DF2 and RPBE single points (71 atoms): 402 s on 8 vCPUs (Intel Xeon)."]}